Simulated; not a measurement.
{"formula": "CdSbO2I", "space_group": "P2_1/m", "property": "Mössbauer parameters", "of": {"nucleus": "121Sb"}, "method": {"name": "r²SCAN", "program": "dft", "known_error": "In our tests its isomer shifts missed 16 measured ones by 0.5 mm/s on average, and its quadrupole couplings missed 83 measured ones of various elements, three of them Sb's, by 10% in the median."}, "notes": ["The parameters are for atoms at rest. Velocities are for the γ ray of 37.13 keV. The coupling is eQVzz, for the ground level's tabulated quadrupole moment Q of −543 mb (Stone, IAEA, INDC(NDS)-0833, 2021).", "The isomer shift is against InSb, from the density at the nucleus by a straight line that is fitted to the measured shifts of 16 sites. In our tests that line put InSb itself at +0.47 mm/s, and not at zero. How well it ranks similar crystals hasn't been tested.", "Spin–orbit coupling is left out, which can move the gradients at and beside Sb and I. In our tests it moved some heavy elements' by next to nothing, and Bi's in Bi₂Se₃ by over half.", "The remaining notes are on the crystal's structure and ground state.", "The gap of an oxide of Zn, Cd, In or tetravalent Sn in r²SCAN is often half the real one."], "values": {"sites": {"Sb": {"isomer_shift_mm_per_s": -4.69, "quadrupole_coupling_mm_per_s": 13.13, "Vzz_1e21_V_per_m2": -30.0, "asymmetry": 0.47, "Vzz_axis": "at 44° to its shortest bond (to O)"}}}, "structure": {"cell": {"a": 6.965, "b": 4.032, "c": 7.73, "beta": 104.08}, "sites": [["Cd", "2e", 0.1733, 0.25, 0.4324], ["Sb", "2e", 0.1432, 0.25, 0.9017], ["O", "2e", 0.9706, 0.25, 0.0883], ["O", "2e", 0.9746, 0.25, 0.6506], ["I", "2e", 0.5451, 0.25, 0.2969]], "relaxed_in": "r²SCAN", "starting_structure": "a calculated one, made by putting other elements into a structure from the Materials Project or the Crystallography Open Database and relaxing it with the learned potential PET-OMat"}, "ground_state": {"method": "r²SCAN", "program": "dft", "energy_above_hull_meV_per_atom": 15, "magnetic_order": "none"}, "notes_on_the_results": {"notes": ["By Löwdin's projections, Sb's valence shell holds 1.75 s and 1.95 p electrons, of which the p orbital along the axis of Vzz holds 0.83 electrons, and the two across it 0.56 each on average. These counts move charge from anions to cations, so they compare only between sites with like neighbours, and to about 0.03 electron. In our tests such counts followed large changes of a gradient, but not always those of about 10%. In a few test crystals an s electron was worth about −19 mm/s of shift, and a p electron +1."]}, "run_times": {"this_property": ["r²SCAN single point with electric field gradients (10 atoms, 180 k-points): 15 s on 4 vCPUs (Intel Xeon).", "r²SCAN single point (10 atoms, 180 k-points): 45 s on 4 vCPUs (Intel Xeon).", "Together these used 4.0 vCPU-minutes."]}}